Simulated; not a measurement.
{"material": "P4/mmm CuAu(101) on Imma Zn₂SnO₄(010) [spinel (110)]", "family": "metals on semiconductors and insulators", "design": {"substrate": "Zn2SnO4", "film": "CuAu", "fit": 1}, "method": "One abrupt interface between two stoichiometric slabs in vacuum, at 0 K, with the film strained to the substrate. Indices are on the axes of each space group's standard setting. Each crystal was relaxed beforehand in r²SCAN+rVV10 in VASP. The learned potential PET-MAD ranked its faces and endings, and with D3 chose the arrangement, and but for magnetic metals and some other magnets set the film's thinning and inner displacements and each slab's far face, which DFT holds as they are. r²SCAN+rVV10 in our DFT code (PAW, 480 eV, dipole correction) relaxed up to 6 Å on each side of the interface, and the same atoms of each slab alone, for up to three pairs of endings. The values are those of the pair with the highest work of separation less the cost of its two cuts, which is the potential's less what the bare slabs gain in DFT. Band edges are those of the unstrained bulk crystals in HSE06, plus any spin–orbit shift from r²SCAN in VASP, lined up by the atoms' potentials in each slab's middle, and followed to the interface along any field there.", "check_against_measurements": {"summary": "The barriers were compared with published measurements on 249 pairs, whatever face was measured and with a pair's two barriers related by its measured gap, and were 0.45 eV off for electrons and 0.53 for holes (root mean square), with the largest misses on wide gaps. Their differences between two substrates under one metal beat predicting none, though for electrons only narrowly without the gaps of over 5 eV, but those between two metals on one substrate didn't: they were 0.44 eV off against 0.38, though 70% of those measured at 0.2 eV or more had the right sign. The works were compared with those of 62 pairs, mostly from liquid drops on ceramics or glass and then raised by 28% (the median by which the solid metals' calculated surface energies exceed their liquids' measured surface tensions), and were 0.76 J/m² too high on average, most of all on nitrides, SiC and diamond, and their differences were worse than predicting none (1.04 against 0.54 J/m²). The dipole is unchecked. Where two metals' barriers were calculated to differ by 0.65 eV or more, the measured difference was typically a third of that, so a ranking of metals is the calculation's, and may not hold in real contacts. The 25 electron barriers that were calculated at 0.6 eV or less, with 1.5 eV or more for holes, were 0.5 eV too low on average. About a fifth of the library was added after this comparison: most of its magnets, ordered alloys and semimetals, every crystal of over 24 atoms, and those with Pr, Nd or a noble gas. Eleven electron barriers with those metals, seven of them Cr's, were then 0.77 eV off, or 0.43 without Cr on BN, which was 2.2 eV too low. Three more were stopped unfinished.", "properties": {"electron barrier": {"bar": "missed, with an error in a change of substrate of 0.63 eV, against a bar of 0.40 and 1.31 for predicting no change", "least_change_taken_as_resolved": "0.65 eV"}, "hole barrier": {"bar": "missed, with an error in a change of substrate of 0.80 eV, against a bar of 0.40 and 1.71 for predicting no change", "least_change_taken_as_resolved": "0.8 eV"}}, "failed": {"a barrier's change between two metals on one substrate": "an error of 0.44 eV, against a bar of 0.40 and 0.38 for predicting no change", "work of separation": "an error in a change of 1.04 J/m², against a bar of 0.45 and 0.54 for predicting no change"}}, "warnings": ["Zn₂SnO₄ is a small ordered cell, which stands for a crystal whose mixed atoms are usually disordered. Its gap and band edges may differ from a random one's by a few tenths of an eV.", "Nothing tests whether the two crystals would react, or whether this interface could be grown. Other faces, endings or oxygen contents can give very different values."], "caution": "Some of these results are doubtful; see the notes after them.", "substrate": {"formula": "Zn2SnO4", "space_group": "Imma", "face": "(010)", "cells_in_the_ending": 1, "outer_planes_before_relaxing": "Sn₂O₄, Zn₄O₄ at 1.7 Å", "hse06_gap_eV": 2.82, "r2scan_rvv10_gap_without_spin_orbit_coupling_eV": 1.53, "spin_orbit_coupling_included": true, "bare_ionisation_energy_eV": 7.08, "bare_electron_affinity_eV": 4.26}, "film": {"formula": "CuAu", "space_group": "P4/mmm", "face": "(101)", "cells_in_the_ending": 1, "outer_planes_before_relaxing": "CuAu, CuAu at 2.2 Å", "note": "The lattice lengths are the unstrained crystal's, and the bare levels the strained film's.", "bare_work_function_eV": 5.07}, "fit": "4 cells of CuAu(101) on 1 of Zn₂SnO₄(010), with [010] along [100], in 51.8 Å² and 160 atoms; the film is strained by +3.3% and −3.5% in the plane and −0.5% along its normal", "values": {"electron_barrier_eV": 0.73, "hole_barrier_eV": 2.08, "work_of_separation_J_per_m2": 2.05, "shortest_distance_across_A": 1.95, "interface_dipole_eV": 0.08}, "standard_errors": {}, "definitions": {"electron_barrier_eV": "The substrate's conduction edge less the Fermi level.", "hole_barrier_eV": "The Fermi level less the substrate's valence edge.", "work_of_separation_J_per_m2": "The energy to part the interface into two relaxed slabs, with the film still strained.", "shortest_distance_across_A": "The shortest distance between an atom of the substrate and one of the film.", "interface_dipole_eV": "How far joining raises the film's levels against the substrate's, from where a common vacuum level puts them."}, "search": ["the learned potential PET-MAD, with D3's dispersion, relaxed 32 placings of 2 pairs of endings, and has a work of separation of 2.01 J/m² for this one", "Zn₂SnO₄ ends, before relaxing and in one cell of its face, in Sn₂O₄, Zn₄O₄ at 1.7 Å", "CuAu ends, before relaxing and in one cell of its face, in CuAu, CuAu at 2.2 Å", "Zn₂SnO₄'s indices are on its ordered cell's axes, and its (010) is the (110) face of its parent spinel", "CuAu's (101) is (111) on the fcc-like axes that are often used for it"], "other_endings": ["in the same DFT with Zn₂SnO₄ ending in Zn₄O₄, Sn₂O₄ at 1.6 Å, which ranks 0.38 J/m² behind: electron barrier 0.56 eV, hole barrier 2.26 eV, dipole +0.18 eV and work of separation 1.67 J/m² (its joined cell's furthest atom, of Au, moved 0.67 Å)"], "bonding": "shortest distance across 1.95 Å (Cu–O, the film's atom first); contacts within 1.17 times their covalent radii and 0.7 Å of both atoms' shortest: Cu–O 7.7 per nm² at 1.95–1.97 Å, Au–Sn 7.7 per nm² at 2.76 Å", "structure": {"cell_A": [[5.984, 0.0, 0.0], [0.0, 8.66, 0.0], [0.0, 0.0, 50.4]], "symbols": "Zn Zn Zn Zn O O O O O O Sn Sn O O Zn Zn Zn Zn O O O O O O Sn Sn O O Zn Zn Zn Zn O O O O O O Sn Sn O O Zn Zn Zn Zn O O O O O O Sn Sn O O Zn Zn Zn Zn O O O O O O Sn Sn O O Zn Zn Zn Zn O O O O O O Sn Sn O O Zn Zn Zn Zn O O O O O O Sn Sn O O Zn Zn Zn Zn O O O O O O Sn Sn O O Cu Au Cu Au Cu Au Cu Au Cu Au Cu Au Cu Au Cu Au Cu Au Cu Au Cu Au Cu Au Cu Au Cu Au Cu Au Cu Au Cu Au Cu Au Cu Au Cu Au Cu Au Cu Au Cu Au Cu Au", "substrate_atoms": 112, "positions_from_the_learned_potential_A": [[1.5, 6.5, 7.22], [4.49, 6.49, 7.22], [0.0, 3.57, 7.41], [2.99, 0.75, 7.41], [1.45, 8.42, 6.98], [1.54, 4.57, 6.98], [4.53, 8.42, 6.98], [4.45, 4.57, 6.98], [2.99, 6.36, 8.53], [0.0, 6.63, 8.53], [2.99, 4.29, 8.37], [0.0, 0.03, 8.37], [2.99, 2.26, 8.56], [5.98, 2.07, 8.56], [4.49, 2.16, 10.07], [1.5, 2.16, 10.07], [2.99, 7.51, 10.11], [0.0, 5.48, 10.11], [4.38, 4.27, 10.02], [4.59, 0.06, 10.02], [1.6, 4.27, 10.02], [1.39, 0.06, 10.02], [5.98, 2.04, 11.5], [2.99, 2.29, 11.5], [0.0, 0.0, 11.58], [2.99, 4.33, 11.58], [0.0, 6.62, 11.68], [2.99, 6.37, 11.68], [1.5, 6.49, 13.14], [4.49, 6.49, 13.14], [0.0, 3.11, 13.14], [2.99, 1.22, 13.14], [1.4, 8.65, 13.14], [1.59, 4.34, 13.14], [4.59, 8.65, 13.14], [4.39, 4.34, 13.14], [2.99, 6.37, 14.59], [5.98, 6.62, 14.59], [2.99, 4.33, 14.7], [5.98, 0.0, 14.7], [2.99, 2.29, 14.8], [5.98, 2.04, 14.8], [4.49, 2.16, 16.26], [1.5, 2.16, 16.26], [2.99, 7.44, 16.26], [0.0, 5.55, 16.26], [4.39, 4.32, 16.26], [4.59, 0.01, 16.26], [1.59, 4.32, 16.26], [1.4, 0.01, 16.26], [0.0, 2.04, 17.71], [2.99, 2.29, 17.71], [0.0, 0.0, 17.81], [2.99, 4.33, 17.81], [5.98, 6.62, 17.92], [2.99, 6.37, 17.92], [1.5, 6.49, 19.37], [4.49, 6.49, 19.37], [5.98, 3.11, 19.37], [2.99, 1.22, 19.37], [1.4, 8.65, 19.37], [1.59, 4.34, 19.37], [4.59, 8.65, 19.37], [4.39, 4.34, 19.37], [2.99, 6.37, 20.83], [5.98, 6.62, 20.83], [2.99, 4.33, 20.93], [0.0, 0.0, 20.93], [2.99, 2.29, 21.04], [0.0, 2.04, 21.04], [4.49, 2.16, 22.49], [1.5, 2.16, 22.49], [2.99, 7.44, 22.49], [0.0, 5.55, 22.49], [4.39, 4.32, 22.49], [4.59, 0.01, 22.49], [1.59, 4.32, 22.49], [1.4, 0.01, 22.49], [0.0, 2.04, 23.94], [2.99, 2.29, 23.94], [0.0, 0.0, 24.05], [2.99, 4.33, 24.05], [0.0, 6.62, 24.16], [2.99, 6.37, 24.16], [1.5, 6.5, 25.6], [4.49, 6.5, 25.6], [0.0, 3.09, 25.62], [2.99, 1.24, 25.62], [1.4, 0.01, 25.6], [1.59, 4.33, 25.6], [4.58, 0.01, 25.6], [4.4, 4.32, 25.6], [2.99, 6.35, 27.04], [0.0, 6.64, 27.04], [2.99, 4.3, 27.15], [5.98, 0.03, 27.15], [2.99, 2.26, 27.31], [5.98, 2.07, 27.31], [4.49, 2.16, 28.8], [1.5, 2.17, 28.8], [2.99, 7.47, 28.64], [0.0, 5.52, 28.64], [4.39, 4.34, 28.72], [4.59, 8.66, 28.72], [1.6, 4.33, 28.72], [1.39, 8.66, 28.71], [5.98, 1.9, 30.2], [2.99, 2.43, 30.2], [0.0, 8.47, 30.24], [2.99, 4.52, 30.24], [5.98, 6.47, 30.32], [2.99, 6.52, 30.32], [2.99, 8.19, 43.32], [4.48, 1.7, 43.42], [2.99, 1.77, 41.22], [4.48, 8.26, 41.14], [2.99, 8.37, 38.99], [4.48, 1.88, 38.99], [2.99, 2.0, 36.75], [4.48, 8.49, 36.84], [2.98, 8.64, 34.69], [4.48, 2.14, 34.52], [2.99, 2.1, 32.15], [4.49, 0.0, 32.55], [2.99, 3.86, 43.32], [4.48, 6.03, 43.42], [2.99, 6.1, 41.22], [4.48, 3.93, 41.14], [2.99, 4.04, 38.99], [4.48, 6.21, 38.99], [2.99, 6.32, 36.78], [4.49, 4.15, 36.84], [2.98, 4.3, 34.72], [4.48, 6.47, 34.57], [2.97, 6.58, 32.3], [4.47, 4.31, 32.55], [5.98, 8.19, 43.32], [1.49, 1.7, 43.42], [5.98, 1.77, 41.22], [1.49, 8.26, 41.14], [5.98, 8.37, 38.99], [1.49, 1.88, 38.99], [5.98, 1.99, 36.75], [1.5, 8.49, 36.84], [5.98, 8.63, 34.72], [1.49, 2.14, 34.52], [5.96, 2.21, 32.16], [1.47, 0.01, 32.55], [5.98, 3.86, 43.32], [1.49, 6.03, 43.42], [5.98, 6.1, 41.22], [1.49, 3.93, 41.14], [5.98, 4.04, 38.99], [1.49, 6.21, 38.99], [5.98, 6.32, 36.78], [1.49, 4.15, 36.84], [5.98, 4.3, 34.7], [1.49, 6.46, 34.57], [5.98, 6.39, 32.29], [1.5, 4.29, 32.55]], "relaxed_positions_A": [[1.5, 6.5, 7.22], [4.49, 6.49, 7.22], [0.0, 3.57, 7.41], [2.99, 0.75, 7.41], [1.45, 8.42, 6.98], [1.54, 4.57, 6.98], [4.53, 8.42, 6.98], [4.45, 4.57, 6.98], [2.99, 6.36, 8.53], [0.0, 6.63, 8.53], [2.99, 4.29, 8.37], [0.0, 0.03, 8.37], [2.99, 2.26, 8.56], [5.98, 2.07, 8.56], [4.49, 2.16, 10.07], [1.5, 2.16, 10.07], [2.99, 7.51, 10.11], [0.0, 5.48, 10.11], [4.38, 4.27, 10.02], [4.59, 0.06, 10.02], [1.6, 4.27, 10.02], [1.39, 0.06, 10.02], [5.98, 2.04, 11.5], [2.99, 2.29, 11.5], [0.0, 0.0, 11.58], [2.99, 4.33, 11.58], [0.0, 6.62, 11.68], [2.99, 6.37, 11.68], [1.5, 6.49, 13.14], [4.49, 6.49, 13.14], [0.0, 3.11, 13.14], [2.99, 1.22, 13.14], [1.4, 8.65, 13.14], [1.59, 4.34, 13.14], [4.59, 8.65, 13.14], [4.39, 4.34, 13.14], [2.99, 6.37, 14.59], [5.98, 6.62, 14.59], [2.99, 4.33, 14.7], [5.98, 0.0, 14.7], [2.99, 2.29, 14.8], [5.98, 2.04, 14.8], [4.49, 2.16, 16.26], [1.5, 2.16, 16.26], [2.99, 7.44, 16.26], [0.0, 5.55, 16.26], [4.39, 4.32, 16.26], [4.59, 0.01, 16.26], [1.59, 4.32, 16.26], [1.4, 0.01, 16.26], [0.0, 2.04, 17.71], [2.99, 2.29, 17.71], [0.0, 0.0, 17.81], [2.99, 4.33, 17.81], [5.98, 6.62, 17.92], [2.99, 6.37, 17.92], [1.5, 6.49, 19.37], [4.49, 6.49, 19.37], [5.98, 3.11, 19.37], [2.99, 1.22, 19.37], [1.4, 8.65, 19.37], [1.59, 4.34, 19.37], [4.59, 8.65, 19.37], [4.39, 4.34, 19.37], [2.99, 6.37, 20.83], [5.98, 6.62, 20.83], [2.99, 4.33, 20.93], [0.0, 0.0, 20.93], [2.99, 2.29, 21.04], [0.0, 2.04, 21.04], [4.49, 2.16, 22.49], [1.5, 2.16, 22.49], [2.99, 7.44, 22.49], [0.0, 5.55, 22.49], [4.39, 4.32, 22.49], [4.59, 0.01, 22.49], [1.59, 4.32, 22.49], [1.4, 0.01, 22.49], [0.0, 2.04, 23.94], [2.99, 2.29, 23.94], [0.0, 0.0, 24.05], [2.99, 4.33, 24.05], [0.0, 6.62, 24.16], [2.99, 6.37, 24.16], [1.5, 6.5, 25.6], [4.49, 6.5, 25.6], [-0.0, 3.1, 25.61], [2.99, 1.23, 25.61], [1.4, 0.01, 25.61], [1.59, 4.33, 25.61], [4.58, 0.01, 25.61], [4.39, 4.33, 25.61], [2.99, 6.35, 27.03], [-0.0, 6.65, 27.03], [2.99, 4.3, 27.15], [5.98, 0.03, 27.15], [2.99, 2.27, 27.3], [5.98, 2.06, 27.3], [4.49, 2.17, 28.79], [1.49, 2.17, 28.79], [2.99, 7.48, 28.64], [-0.0, 5.52, 28.64], [4.38, 4.34, 28.71], [4.59, 8.66, 28.71], [1.6, 4.34, 28.71], [1.39, 8.66, 28.72], [5.98, 1.91, 30.18], [2.99, 2.43, 30.18], [-0.0, 8.49, 30.25], [2.99, 4.51, 30.25], [5.98, 6.49, 30.31], [2.99, 6.51, 30.31], [2.99, 8.05, 43.35], [4.48, 1.56, 43.45], [2.99, 1.63, 41.25], [4.48, 8.12, 41.17], [2.99, 8.23, 39.02], [4.48, 1.74, 39.02], [2.99, 1.92, 36.74], [4.47, 8.4, 36.87], [2.99, 8.69, 34.72], [4.48, 2.19, 34.51], [2.99, 2.1, 32.12], [4.52, 0.04, 32.58], [2.99, 3.72, 43.35], [4.48, 5.89, 43.45], [2.99, 5.96, 41.25], [4.48, 3.79, 41.17], [2.99, 3.9, 39.02], [4.48, 6.07, 39.02], [2.99, 6.22, 36.78], [4.5, 4.06, 36.87], [2.99, 4.36, 34.79], [4.48, 6.51, 34.56], [2.99, 6.64, 32.26], [4.45, 4.34, 32.58], [5.98, 8.05, 43.35], [1.49, 1.56, 43.45], [5.98, 1.63, 41.25], [1.49, 8.12, 41.17], [5.98, 8.23, 39.02], [1.49, 1.74, 39.02], [5.98, 1.9, 36.75], [1.5, 8.4, 36.87], [5.98, 8.68, 34.79], [1.49, 2.18, 34.51], [5.98, 2.28, 32.11], [1.46, 0.05, 32.58], [5.98, 3.72, 43.35], [1.49, 5.89, 43.45], [5.98, 5.96, 41.25], [1.49, 3.79, 41.17], [5.98, 3.9, 39.02], [1.49, 6.07, 39.02], [5.98, 6.25, 36.77], [1.48, 4.06, 36.87], [5.98, 4.35, 34.72], [1.49, 6.51, 34.56], [5.98, 6.41, 32.26], [1.52, 4.34, 32.58]], "largest_force_eV_per_A": 0.036}, "notes_on_the_results": {"known_limit": "Against measurements of liquid metals on crystals with a gap, this method's works of separation did worse than predicting no change. They are those of ideal, clean faces, and can be many times the measured ones, above all on diamond, SiC and nitrides. Our DFT code often warns that a k-mesh, which is shifted off Γ, lacks the crystal's symmetry. For 107 bulk crystals with that warning, the HSE06 gaps were within 0.1 eV of VASP's. Its effect on the slabs is untested. ", "warnings": ["The calculated cell of CuAu differs in shape from its measured one by over 5%, so the fit and the strains may not be the real crystal's."]}, "run_times": ["structure search with the learned potential PET-MAD and D3 (160 atoms): 464 s on 16 vCPUs (AMD EPYC).", "r²SCAN+rVV10 potentials and edges of a bulk crystal in our DFT code (14 atoms): 10 s on 16 vCPUs (AMD EPYC).", "HSE06 band edges of a bulk crystal in our DFT code (14 atoms): 15 s on 16 vCPUs (AMD EPYC).", "r²SCAN+rVV10 relaxation of a slab in our DFT code, 5 runs (48 to 160 atoms): 87 to 1,416 s each on 16 vCPUs (AMD EPYC, Intel Xeon).", "r²SCAN+rVV10 single point of a slab in our DFT code, 2 runs (160 atoms): 305 to 330 s each on 60 vCPUs (AMD EPYC).", "r²SCAN+rVV10 single point of a slab in our DFT code, 3 runs (48 to 112 atoms): 124 to 288 s each on 16 vCPUs (AMD EPYC, Intel Xeon)."]}